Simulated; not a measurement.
{"formula": "KMnScS3", "space_group": "Cmcm", "property": "band gap", "method": {"name": "HSE06, without phonons or spin–orbit coupling", "program": "dft", "known_error": "In our tests on 44 magnetic insulators of 3d metals, HSE06 missed the measured gap, mostly an edge of absorption, by 0.7 eV on average, and was usually too wide."}, "notes": ["Whether the gap is direct is judged in the zone of the magnetic cell, which is twice as large as the crystal's primitive cell and folds its bands.", "Excitations within a partly filled d shell can absorb light far below this gap.", "The remaining notes are on the crystal's structure and ground state.", "r²SCAN can choose the wrong magnetic order, or give one to a crystal that really has none."], "values": {"band_gap_eV": 2.79, "gap_type": "indirect, but nearly direct", "least_direct_gap_eV": 2.81}, "structure": {"cell": {"a": 3.839, "b": 14.19, "c": 10.159}, "sites": [["K", "4c", 0, 0.2587, 0.25], ["Mn", "4c", 0, 0.5376, 0.25], ["Sc", "4a", 0, 0, 0], ["S", "4c", 0, 0.9401, 0.25], ["S", "8f", 0, 0.3804, 0.5524]], "relaxed_in": "r²SCAN", "starting_structure": "a calculated one from the Alexandria database"}, "ground_state": {"method": "r²SCAN", "program": "dft", "energy_above_hull_meV_per_atom": 24, "band_gap_eV": 1.73, "magnetic_order": "antiferromagnetic"}, "run_times": {"this_property": ["HSE06 single point with band energies (24 atoms, 12 k-points, bands at 9 k-points, spin-polarised): 57 s on 16 vCPUs (AMD EPYC)."]}}